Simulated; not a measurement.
{"formula": "SrV2O2F8", "space_group": "C2/m", "property": "one free layer's structure and bands, and the energy to peel it off the crystal", "method": {"name": "r²SCAN+rVV10, with HSE06 for the gap that is marked so", "program": "dft", "known_error": "In our tests its exfoliation energies lay within the wide scatter of measurements for three crystals and 35% under the one measurement for a fourth, the gaps of 11 monolayers were on average a fifth narrower than tunnelling spectra give on a substrate (which itself narrows them), and the ionisation energies of three dichalcogenides were within 0.15 eV of the usual values on a substrate, so that with the narrow gaps their affinities came out 0.4 to 0.6 eV too large, while wide-gap BN's ionisation energy was 1.5 eV too small. Those tests were all without HSE06."}, "notes": ["Energies are for each Å² that the layer has in the crystal.", "The layer's values leave out spin–orbit coupling.", "The shortest contact between the crystal's layers is F–F.", "The layer was relaxed with about 14 Å of vacuum between its images, keeping its symmetry, and wasn't tested for distortions or unstable vibrations. Its cell is converged to about 0.3% by its stress, with any steps made between relaxations in fixed cells.", "The space group and the ground state are the bulk crystal's, as are the sizes of the errors in the later notes, though their warnings about the method hold for the layer too.", "The remaining notes are on the crystal's structure and ground state.", "In our tests on thirteen oxides of pentavalent V, the gap in r²SCAN was from 13% narrower than the measured one to 30% wider, and more often wider."], "caution": "Some of these results are doubtful; see the notes after them.", "structure": {"free_layer": {"layer_group_in_its_standard_setting": "c2/m11", "cell": {"a": 5.25, "b": 5.25, "gamma": 92.37}, "columns": ["element", "x", "y", "height_Å"], "atoms": [["Sr", 0.0, 0.0, 0.0], ["V", 0.4602, 0.4602, -1.732], ["V", 0.5398, 0.5398, 1.732], ["O", 0.5471, 0.5471, -3.146], ["O", 0.453, 0.453, 3.146], ["F", 0.2158, 0.2158, -1.984], ["F", 0.2093, 0.6776, -1.359], ["F", 0.6776, 0.2093, -1.359], ["F", 0.6627, 0.6627, -0.577], ["F", 0.3373, 0.3373, 0.577], ["F", 0.3224, 0.7907, 1.359], ["F", 0.7907, 0.3224, 1.359], ["F", 0.7842, 0.7842, 1.984]], "relaxed_in": "r²SCAN+rVV10"}, "bulk_crystal": {"cell": {"a": 7.466, "b": 7.638, "c": 7.207, "beta": 116.1}, "sites": [["Sr", "2a", 0, 0, 0], ["V", "4i", 0.3461, 0, 0.7369], ["O", "4i", 0.3223, 0, 0.5116], ["F", "4i", 0.0954, 0, 0.7103], ["F", "4i", 0.3801, 0, 0.0963], ["F", "8j", 0.1433, 0.2683, 0.2048]], "relaxed_in": "r²SCAN+rVV10", "starting_structure": "a guess, made by putting other elements into another crystal's structure, and relaxing or resizing it with learned potentials"}}, "values": {"exfoliation_energy_meV_per_Å2": 13.2, "exfoliation_energy_meV_per_atom": 29, "layer_band_gap_eV": 3.88, "layer_gap_is_direct": true, "layer_valence_top_at": "Γ", "layer_conduction_bottom_at": "Γ", "layer_band_gap_hse06_eV": 5.55, "layer_ionisation_energy_eV": 10.17, "layer_electron_affinity_eV": 6.29, "layer_magnetic_order": "none", "layer_thickness_between_outermost_nuclei_Å": 6.29, "layer_strain_when_freed_percent": {"least": -2.6, "greatest": -0.8}, "layer_spacing_in_the_crystal_Å": 6.47, "shortest_contact_between_layers_Å": 2.72}, "ground_state": {"method": "r²SCAN+rVV10", "program": "dft", "energy_above_hull_meV_per_atom": 0, "magnetic_order": "none"}, "notes_on_the_results": {"notes": ["Where the edges lie is less sure than the gap, since other valleys may come close.", "In HSE06, by the DFT code, at the same positions and without spin–orbit coupling, the layer's gap is 5.55 eV, direct or nearly so. The crystal's gap in HSE06 is 5.27 eV."]}, "run_times": {"this_property": ["r²SCAN+rVV10 single point, 7 runs (13 atoms): from 12 s (25 k-points, cell with vacuum) to 17 s (5×5×5 k-mesh) on 4 vCPUs (AMD EPYC), summing to 1.7 min.", "r²SCAN+rVV10 single point, 2 runs (13 atoms, 5×5×5 k-mesh): 7 to 8 s each on 16 vCPUs (AMD EPYC).", "r²SCAN+rVV10 relaxation in a fixed cell, 5 runs (13 atoms, 25 k-points, cell with vacuum): from 8 s to 14 s (both of those: 5 steps) on 16 vCPUs, summing to 58 s.", "r²SCAN+rVV10 single point with band energies, 2 runs (13 atoms, 25 k-points, cell with vacuum): 10 s (bands at 20 k-points) and 13 s (bands at 48 k-points) on 16 vCPUs (AMD EPYC).", "HSE06 single point with band energies, 2 runs (13 atoms): 16 s (45 k-points, bands at 1 k-point) and 27 s (15 k-points, bands at 3 k-points, cell with vacuum) on 16 vCPUs (AMD EPYC).", "Together these used 44 vCPU-minutes."]}}